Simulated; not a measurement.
{"property": "segregation of a dopant, solute or vacancy to a planar fault", "host": "Ru", "host_structure": "hcp", "fault": "I2 stacking fault on (0 0 0 1)", "guest": "Be on a site of Ru", "series": ["Guests on sites of Ru at the I2 stacking fault on (0 0 0 1) in hcp Ru"], "definition": "A segregation energy is that of the cell with the guest at a site, less that with it at the reference, 11.8 Å from the fault's middle. A negative one means that the fault binds the guest.", "method": "r²SCAN, with plane waves and PAW, in a fixed periodic cell of 144 sites, in which the faults lie 26 Å apart and the guest 9.4 Å from its images. The learned potential PET-MAD, which knows no charge, relaxed 15 starts, with the guest or its neighbours pushed off each site. r²SCAN relaxed every atom, from each ideal site, keeping each start's symmetry. The plane waves faded out smoothly about a cutoff of 450 eV, with Gaussian smearing of 0.2 eV, and energies are taken to zero width. It was relaxed on 4×4×1 k-points, and its energy is on 7×7×2. The DFT code's search for lower electronic states ran on each final structure, on the coarser mesh, and included magnetic ones. PBEsol and RPBE repeated the main sites as single points on r²SCAN's structures, at 360 and 360 eV. The structures were scaled by 0.996 for PBEsol and 1.011 for RPBE, which brings the pure host to that functional's own volume. There is no spin–orbit coupling, and no vibration or temperature. Neighbours are listed out to 3.22 Å, or to 1.22 times the nearest one's distance if that is more.", "known_errors": "No segregation energy has been checked directly. The changes that they imply in an intrinsic fault's energy missed their check against four measured alloys of Cu and Ag, with 5 to 10% of solute: all fell, as measured, but the median error was 75% (8 mJ/m²), and the three of Cu fell too far. Wider or longer cells, or denser k-meshes, moved the energies of ten substitutional solutes in nonmagnetic elemental metals by 0.005 eV (5%) on average, and at most by 0.02. Larger cells weren't tried in compounds. A search with three times the starts and no symmetry changed one of 13 cases drawn at random, none of them an interstitial, by over 0.01 eV. That was Ni in TiN, by 0.06, which can leave its site in several directions. A metal's expansion is an estimate, corrected by the finer mesh's stress and a guessed stiffness, and can differ by 0.05 Å from its relaxed structure's.", "segregation_energy_on_the_site_nearest_the_fault's_middle_eV": {"r2SCAN": -0.215, "PBEsol": -0.216, "RPBE": -0.193}, "sites": [{"height_ang": -1.11, "segregation_energy_eV": {"r2SCAN": -0.215, "PBEsol": -0.216, "RPBE": -0.193}, "r2SCAN": {"without_the_guest": {"stacking": "cubic", "neighbours_ang": "3 Ru at 2.643, 6 Ru at 2.704, 3 Ru at 2.720", "bader_charge_e": -0.01}, "neighbours_ang": "3 Ru at 2.656, 2 Ru at 2.672, 1 Ru at 2.681, 2 Ru at 2.714, 2 Ru at 2.725, 2 Ru at 2.733", "move_off_the_site_ang": 0.05, "bader_charge_e": 1.3, "segregation_on_the_coarser_mesh_eV": -0.173}}, {"height_ang": -3.25, "segregation_energy_eV": {"r2SCAN": -0.062, "PBEsol": -0.064, "RPBE": -0.057}, "r2SCAN": {"without_the_guest": {"stacking": "hexagonal", "neighbours_ang": "3 Ru at 2.627, 3 Ru at 2.643, 6 Ru at 2.704", "bader_charge_e": 0.01}, "neighbours_ang": "1 Ru at 2.633, 5 Ru at 2.640, 2 Ru at 2.681, 4 Ru at 2.687", "move_off_the_site_ang": 0.03, "bader_charge_e": 1.4, "segregation_on_the_coarser_mesh_eV": -0.069}}, {"height_ang": -5.36, "segregation_energy_eV": {"r2SCAN": 0.043}, "r2SCAN": {"without_the_guest": {"stacking": "hexagonal", "neighbours_ang": "3 Ru at 2.627, 3 Ru at 2.648, 6 Ru at 2.704", "bader_charge_e": 0.0}, "neighbours_ang": "3 Ru at 2.616, 3 Ru at 2.625, 2 Ru at 2.687, 4 Ru at 2.694", "move_off_the_site_ang": 0.03, "bader_charge_e": 1.43, "segregation_on_the_coarser_mesh_eV": 0.029}}, {"height_ang": -9.63, "segregation_energy_eV": {"r2SCAN": -0.024}, "r2SCAN": {"without_the_guest": {"stacking": "hexagonal", "neighbours_ang": "6 Ru at 2.643, 6 Ru at 2.704", "bader_charge_e": 0.0}, "neighbours_ang": "6 Ru at 2.629, 4 Ru at 2.691, 2 Ru at 2.694", "move_off_the_site_ang": 0.0, "bader_charge_e": 1.41, "segregation_on_the_coarser_mesh_eV": -0.024}}, {"height_ang": -11.76, "role": "the reference", "stands_at_eV": 0.0, "r2SCAN": {"without_the_guest": {"stacking": "hexagonal", "neighbours_ang": "6 Ru at 2.641, 6 Ru at 2.704", "bader_charge_e": 0.0}, "neighbours_ang": "3 Ru at 2.622, 3 Ru at 2.632, 2 Ru at 2.687, 4 Ru at 2.694", "move_off_the_site_ang": 0.01, "bader_charge_e": 1.42}}], "change_in_the_fault's_energy_for_each_percent_of_those_sites_mJ_per_m2": {"about": "It's an estimate for dilute guests spread at random, with no segregation. One part sums the energies on the 6 atomic planes of Ru nearest the fault, and is uncertain by about 3.6, from the reference alone. The other is from the fault's own stress, as each per cent changes the lattice by −0.071%, taken as alike along all axes.", "r2SCAN": -14.4, "its_parts": {"from_the_sites": -11.9}}, "relaxation_volume_at_the_reference_from_the_cell's_pressure_r2SCAN_ang3": -2.9, "clean_fault_r2SCAN": {"energy_mJ_per_m2": 661, "expansion_along_the_normal_ang": 0.08, "volume_for_each_site_ang3": 13.54}, "perfect_crystal_r2SCAN": {"space_group": "P6_3/mmc (194)", "unstrained_cell_to_which_the_indices_refer": {"a_ang": 2.704, "b_ang": 2.704, "c_ang": 4.263, "alpha": 90.0, "beta": 90.0, "gamma": 120.0}, "bulk_modulus_at_fixed_shape_and_sites_GPa": 338}, "structures_r2SCAN": {"about": "The atoms are those nearest the guest, in Å from it, with z along the fault's normal.", "cell_ang": [[8.113, -4.684, 0.0], [0.0, 9.368, 0.0], [-1.352, -0.781, 25.654]], "at_a_height_of_-1.11_ang": ["Be 0.000 0.000 0.000", "Ru -1.330 -0.768 -2.167", "Ru 0.002 1.538 -2.165", "Ru 1.332 -0.768 -2.165", "Ru 0.007 -1.572 2.161", "Ru -1.358 0.792 2.161", "Ru 1.374 0.793 2.161", "Ru 1.344 2.357 -0.046", "Ru 2.713 -0.015 -0.046", "Ru 1.363 -2.359 -0.048", "Ru -1.362 2.359 -0.048", "Ru -1.378 -2.360 -0.046", "Ru -2.733 -0.014 -0.046", "Ru -2.684 -1.550 2.169", "Ru 2.704 -1.551 2.166", "Ru 0.009 3.117 2.166", "Ru 0.002 -3.113 -2.175", "Ru -2.695 1.558 -2.175", "Ru 2.700 1.559 -2.177", "Ru 0.001 0.000 -4.285", "Ru -1.348 -0.778 4.301", "Ru 0.000 1.557 4.300", "Ru 1.348 -0.778 4.300", "Ru -1.330 -3.888 2.179", "Ru -4.032 0.792 2.179", "Ru 1.351 -3.892 2.178", "Ru -2.695 3.116 2.178", "Ru -0.009 4.675 -0.052", "Ru 4.044 -2.345 -0.052", "Ru -1.349 3.907 -2.187"], "at_the_reference": ["Be 0.000 0.000 0.000", "Ru 0.003 -1.537 2.124", "Ru -1.330 0.771 2.124", "Ru 1.335 0.771 2.123", "Ru 1.331 0.768 -2.135", "Ru -0.001 -1.538 -2.136", "Ru -1.332 0.768 -2.136", "Ru -1.349 -2.324 -0.006", "Ru -2.687 -0.006 -0.006", "Ru 1.357 -2.326 -0.006", "Ru -1.336 2.338 -0.006", "Ru 1.341 2.337 -0.006", "Ru 2.695 -0.007 -0.006", "Ru -2.701 -1.559 2.116", "Ru 2.704 -1.560 2.117", "Ru 0.001 3.122 2.117", "Ru 2.699 -1.561 -2.129", "Ru -0.002 3.118 -2.129", "Ru -2.703 -1.561 -2.129", "Ru 0.004 0.002 4.236", "Ru -0.001 0.000 -4.246", "Ru -1.349 -3.902 2.120", "Ru -4.054 0.783 2.120", "Ru 1.353 -3.903 2.120", "Ru -2.703 3.123 2.120", "Ru 2.704 3.122 -2.132", "Ru 4.055 0.780 -2.132", "Ru 1.351 -3.905 -2.131", "Ru -2.706 3.122 -2.131", "Ru 0.003 -4.680 -0.006"]}, "run_times": ["r²SCAN relaxation of the perfect crystal, in the DFT code (2 atoms): 19 s on 8 vCPUs (AMD EPYC).", "r²SCAN relaxation of a fault, with single points of it and of the perfect crystal, in the DFT code (12 atoms): 246 s on 16 vCPUs (AMD EPYC).", "a search of a guest's sites and forms on the learned potential PET-MAD (144 atoms): 40 s on 16 vCPUs (Intel Xeon).", "r²SCAN runs of the wide cell without a guest, in the DFT code, 2 runs (144 atoms): 144 to 395 s each on 16 vCPUs (AMD EPYC).", "r²SCAN relaxation and single point of a guest at one site, in the DFT code, 5 runs (144 atoms): 2,226 to 3,610 s each on 16 vCPUs (AMD EPYC).", "PBEsol search for the perfect crystal's volume, in the DFT code (2 atoms): 7 s on 8 vCPUs (AMD EPYC).", "PBEsol single points on r²SCAN's structures, in the DFT code, 3 runs (144 atoms): 848 to 933 s each on 16 vCPUs (AMD EPYC).", "RPBE search for the perfect crystal's volume, in the DFT code (2 atoms): 9 s on 8 vCPUs (AMD EPYC).", "RPBE single points on r²SCAN's structures, in the DFT code, 3 runs (144 atoms): 739 to 1,086 s each on 16 vCPUs (AMD EPYC)."]}